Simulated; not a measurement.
{"formula": "Ni12ZnB5", "space_group": "Immm", "property": "orbital make-up of the electronic states", "method": {"name": "r²SCAN, with Löwdin's projections of the states", "program": "our DFT code", "known_error": "In our tests on 61 crystals, our DFT code and VASP agreed within 0.05 eV on a centre and 1 point on a share nine times in ten, but another choice of orbitals often changes a share by 10 to 60% of itself, and typically moves a centre by 0.1 eV, or by 0.3 for an early metal's d and 0.7 for a metal's p."}, "notes": ["Our DFT code projects the states on free atoms' orbitals, made orthogonal by Löwdin's method, and our own script averages over energy, so counts and shares are approximate.", "A shell's centre is the mean energy of the middle 80% of its filled states, over all its element's atoms, and its marks are the means around their 10% and 90% points. Its count includes its share of the bonds, so a formally empty shell has one too.", "In our tests against measurement (in arXiv:1505.05245 and arXiv:2007.11150), r²SCAN put the d states of Zn and Cd 1.6 to 3.2 eV too high.", "Energies are from the Fermi level, and states are counted down to −12 eV, or −17 for Zn 3d and B 2p. A shell may have gaps between its marks, so its centre is a mean and needn't be a level. Weight in a distant band can pull a mark far out, and the centre too.", "Densities of states are of both spins, and are converged to about 5%, except beside narrow peaks and in dips. Those at the Fermi level are averaged over about 0.1 eV, so beside a steep edge they take in its tail.", "The rest of the states lies in shells that aren't named, such as most elements' outer s, or in no orbital, as between the atoms. Most metals' empty p shells aren't projected on, so their neighbours' counts and shares take in part of that weight."], "structure": {"cell": {"a": 6.624, "b": 6.651, "c": 7.456}, "sites": [["Ni", "8l", 0, 0.1873, 0.2748], ["Ni", "8m", 0.3109, 0, 0.1776], ["Ni", "8n", 0.2168, 0.3174, 0], ["Zn", "2a", 0, 0, 0], ["B", "2c", 0.5, 0.5, 0], ["B", "4h", 0, 0.3501, 0.5], ["B", "4j", 0.5, 0, 0.3808]], "relaxed_in": "r²SCAN", "starting_structure": "a calculated one from the Alexandria database"}, "values": {"filled_shells": {"Ni 3d": {"electrons_per_atom": 8.8, "centre_eV": -2.25, "lower_mark_eV": -4.5, "upper_mark_eV": -0.7}, "Zn 3d": {"electrons_per_atom": 9.9, "centre_eV": -7.54, "lower_mark_eV": -7.7, "upper_mark_eV": -6.6}, "B 2p": {"electrons_per_atom": 2.7, "centre_eV": -5.4, "lower_mark_eV": -9.0, "upper_mark_eV": -2.3}}, "states_at_the_fermi_level_per_eV_per_atom": 0.43, "mean_states_per_eV_per_atom_in_ranges_from_the_fermi_level": {"−1.5 to 0 eV": 1.34, "−0.3 to 0 eV": 0.54, "0 to 0.3 eV": 0.4, "0 to 1.5 eV": 0.38}, "shares_at_the_fermi_level_percent": {"Ni 3d": 78, "B 2p": 12, "the rest": 10}, "states_at_the_fermi_level_per_eV_per_atom_of_its_element": {"Ni 3d": 0.51, "Zn 3d": 0.01, "B 2p": 0.19}}, "ground_state": {"method": "r²SCAN", "program": "our DFT code", "energy_above_hull_meV_per_atom": 41, "magnetic_order": "none"}, "notes_on_the_results": {"notes": ["Within 1.5 eV of the Fermi level the density of states, per eV and atom and averaged over about 0.1 eV, is highest (1.91) at −1.45 eV. Within 1.5 eV of the Fermi level it is lowest (0.30) at the upper end of that range."]}, "run_times": {"this_property": ["Our DFT code, r²SCAN single point with density of states (18 atoms, 8×8×8 k-mesh, 14×14×14 k-mesh for the density of states): 63 s on 16 vCPUs (AMD EPYC)."]}}